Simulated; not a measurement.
{"formula": "KLi3Mn4F12", "space_group": "Im-3", "property": "band gap", "method": {"name": "HSE06, without phonons or spin–orbit coupling", "program": "dft"}, "notes": ["Whether the gap is direct is judged in the zone of the magnetic cell, which is twice as large as the crystal's primitive cell and folds its bands.", "Excitations within a partly filled d shell can absorb light far below this gap.", "The remaining notes are on the crystal's structure and ground state.", "r²SCAN+U can choose the wrong magnetic order, or give one to a crystal that really has none."], "structure": {"cell": {"a": 7.838}, "sites": [["K", "2a", 0, 0, 0], ["Li", "6b", 0, 0.5, 0.5], ["Mn", "8c", 0.25, 0.25, 0.25], ["F", "24g", 0, 0.1715, 0.3165]], "relaxed_in": "r²SCAN+U (U = 1.7 eV on Mn)", "starting_structure": "a calculated one from the Alexandria database"}, "values": {"band_gap_eV": 5.44, "gap_type": "indirect", "least_direct_gap_eV": 5.52, "sizes_of_the_largest_moments_within_atomic_spheres_μB": {"Mn": 4.27}}, "ground_state": {"method": "r²SCAN+U", "program": "dft", "energy_above_hull_meV_per_atom": 39, "band_gap_eV": 4.31, "magnetic_order": "antiferromagnetic"}, "notes_on_the_results": {"on_the_method": {"known_error": "We have no test on such salts of divalent manganese, and in our tests on ten ionic halides without moments, to which it gave 4 to 6 eV, HSE06 was 1.1 to 2.6 eV narrower than the measured band gap."}}, "run_times": {"this_property": ["HSE06 single point with band energies (40 atoms, 3×3×3 k-mesh, bands at 3 k-points, spin-polarised): 91 s on 32 vCPUs (Intel Xeon)."]}}